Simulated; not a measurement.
{"formula": "Ta4Fe7Ge6", "space_group": "Im-3m", "property": "magnetic moments under pressure", "method": {"name": "r²SCAN, from cells of slightly less and more volume with the shape and atoms relaxed, at 0 K", "program": "dft", "known_error": "In our tests of r²SCAN on three strongly magnetic metals, the net moment's fall with pressure was within 12% of the measured one in two of them, but three times too small in YFe₂, and in 29 crystals whose d ln m/d ln V was 1 or more, another meta-GGA found no magnetic order in half, and typically differed by a factor of two in the rest."}, "notes": ["The values leave out spin–orbit coupling.", "The remaining notes are on the crystal's structure and ground state.", "r²SCAN puts the magnetic metals Cr, Fe and Co too low in energy beside many of their compounds, so one that has been made can seem unstable, most of all where that element is among its competing phases.", "r²SCAN can give a metal moments that are too large, or that the real one lacks, and can choose the wrong order."], "caution": "The crystal's structure or ground state is in some doubt; see the notes after the results.", "values": {"log_moment_slope_with_log_volume": 2.11, "hydrostatic_bulk_modulus_GPa": 167}, "structure": {"cell": {"a": 7.771}, "sites": [["Ta", "8c", 0.25, 0.25, 0.25], ["Fe", "2a", 0, 0, 0], ["Fe", "12d", 0.25, 0, 0.5], ["Ge", "12e", 0.3086, 0, 0]], "relaxed_in": "r²SCAN", "starting_structure": "a calculated one from the Alexandria database"}, "ground_state": {"method": "r²SCAN", "program": "dft", "energy_above_hull_meV_per_atom": 105, "magnetic_order": "antiferromagnetic"}, "notes_on_the_results": {"notes": ["With 2% less and more volume (steps of 0.02 in ln V), and the shape and atoms relaxed, in the same magnetic order, the pressure changes by +3.46 and −3.22 GPa, which is a bulk modulus of 167 GPa.", "The integral of the spin density's size, which is 0.95 μB per atom, changes by −4.50% when squeezed and by +3.95% when stretched, so d ln m/d ln V is 2.11.", "The remaining notes are on the crystal's structure and ground state.", "A non-collinear magnetic order, of which none was calculated, is likely to be lower.", "In its magnetic order, a distortion strains the crystal by up to 0.8% and shifts atoms by up to 0.01 Å, which is averaged out in the structure that is given."]}, "run_times": {"this_property": ["r²SCAN relaxation in a fixed cell, 8 runs (34 atoms, 200 k-points, spin-polarised): from 2.2 min to 5.2 min (both of those: 3 steps) on 16 vCPUs, summing to 27 min."]}}